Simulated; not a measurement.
{"formula": "Na3Y3US8", "space_group": "R-3m", "property": "electric field gradients and quadrupole couplings", "method": {"name": "r²SCAN", "program": "dft", "known_error": "In our tests on 74 crystals, none a known magnet or with a U, 83 quadrupole couplings lay typically 10% from the measured ones, but small ones can be far off, and in four salts with nearly degenerate d orbitals Fe's Mössbauer splittings were mostly 1.6 to 3 times too large."}, "notes": ["The gradients are for atoms at rest. Vzz is the tensor's principal value of largest size. A coupling is the size of eQVzz/h, for the isotope's tabulated quadrupole moment Q (Stone, IAEA, INDC(NDS)-0833, 2021). A site's number counts its element's sites in the structure's order.", "Spin–orbit coupling is left out, which can move the gradients at and beside U. In our tests it moved some heavy elements' by next to nothing, and Bi's in Bi₂Se₃ by over half.", "The remaining notes are on the crystal's structure and ground state.", "A partly filled 5f shell has several states in r²SCAN, and a calculation can end in one that is up to 0.1 eV per atom above the lowest, with another gap and another ranking of the magnetic orders.", "The ground state's moments on uranium are the spins alone, without the orbital moments that spin–orbit coupling brings. The real moments on uranium, and their order, may be quite different, or they may vanish.", "r²SCAN puts the filled 5f levels of uranium too high and the empty ones too low, so the real gap may be much wider than r²SCAN's.", "r²SCAN can choose the wrong magnetic order, or give one to a crystal that really has none."], "structure": {"cell": {"a": 7.991, "c": 19.887}, "sites": [["Na", "9d", 0.5, 0, 0.5], ["Y", "9e", 0.5, 0, 0], ["U", "3a", 0, 0, 0], ["S", "6c", 0, 0, 0.2574], ["S", "18h", 0.1648, 0.8352, 0.0742]], "relaxed_in": "r²SCAN", "starting_structure": "a calculated one from the Alexandria database"}, "values": {"sites": {"Na": {"Vzz_1e21_V_per_m2": -0.142, "asymmetry": 0.33, "isotope": "23Na", "quadrupole_coupling_size_MHz": 0.358, "highest_NQR_line_MHz": 0.182}, "Y": {"Vzz_1e21_V_per_m2": 2.21, "asymmetry": 0.33}, "U": {"Vzz_1e21_V_per_m2": null}, "S1": {"Vzz_1e21_V_per_m2": 0.062, "asymmetry": 0.25, "isotope": "33S", "quadrupole_coupling_size_MHz": 0.104, "highest_NQR_line_MHz": 0.052}, "S2": {"Vzz_1e21_V_per_m2": -1.59, "asymmetry": 0.09, "isotope": "33S", "quadrupole_coupling_size_MHz": 2.67, "highest_NQR_line_MHz": 1.34}}}, "ground_state": {"method": "r²SCAN", "program": "dft", "energy_above_hull_meV_per_atom": 18, "magnetic_order": "antiferromagnetic"}, "notes_on_the_results": {"notes": ["In 10²¹ V/m², Vzz comes out as +11.1 (asymmetry 0.29) at U. That isn't given as a value, since the f shell may be partly filled, and this calculation can't be relied on for which of its orbitals are filled.", "The gradients are those of the magnetic state, whose order, uneven filling of the orbitals or slight distortion can give a site a gradient or an asymmetry that the structure's symmetry forbids. Where it makes a site's atoms differ, the largest is given. Vzz runs from −0.142 to −0.128 at Na, from +2.08 to +2.21 at Y and from −1.59 to −1.46 at S2. An NQR line leaves out the hyperfine field of that order, which would split it."]}, "run_times": {"this_property": ["r²SCAN single point with electric field gradients (30 atoms, 60 k-points, spin-polarised): 11 min on 16 vCPUs (Intel Xeon)."]}}